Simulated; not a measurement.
{"film": "amorphous SiO₂", "gas": "HF", "bond": "Si–O", "reaction": "Si–O + HF → Si–F + H–O", "method": "Plane-wave PAW DFT in VASP 6.6.1, at Γ, in fixed periodic cells with one molecule and no spin. The learned potential PET-MAD, with D3(BJ), proposed paths from each bond's roomiest sides, chose the bonds that DFT repeats, and chose the optimiser's steps. r²SCAN+rVV10 converged every minimum and saddle on its own forces at 400 eV, and relaxed down both sides of each saddle. Vibrations, and the energies that an outcome or a doubt quotes, are also at those settings. The other energies are single points at those structures, at 600 eV and with harder PAW datasets for most non-metals, in r²SCAN+rVV10, r²SCAN, rev-vdW-DF2 and PBE0-D3(BJ), of which the last three may prefer other structures. The top and the products were also tried as a triplet and with opposed spins, in r²SCAN+rVV10.", "cells": "The film is modelled by 6 periodic cells, with no surface, which were chosen from 12 for a low energy, a wide gap and few dangling bonds. First the learned potential PET-MAD-S 1.6 quenched them from the melt at a median of about 80 K/ps, with springs to keep hot anions from pairing. r²SCAN, in an earlier build of our DFT code, then aged each by keeping whichever of over 100 local disturbances lowered it, and r²SCAN+rVV10 relaxed it to zero stress. This record uses 3 of them, with their atoms relaxed again in VASP.", "atoms_in_a_cell": {"O": 72, "Si": 36}, "check_against_measurements": "These reactions missed our check against the literature, which is thin, and covers only H₂O and H₂ at Si–O, Ge–O, Si–Si and Si–N. With zero-point energies, r²SCAN+rVV10's lowest energies of reaction were 0.5 to 1.6 eV under four measured enthalpies, in silica, a sodium silicate and amorphous silicon, with one sign right. That mean error of 1.1 eV, or 530% of their size, misses both our first mark of 35% and the looser 0.3 eV that replaced it. Looking afterwards, we found each measured value between our lowest and typical ones, so these quickly made cells' most strained bonds are probably weaker than those that such measurements see. Only two of three measured orders were right, as H₂ came out harder to free from silicon than from its nitride. Two barriers met their mark of 25% on average, which says little: H₂'s release from silicon was 36% too high, and SiO₂'s typical barrier for H₂O matched a value that a model only extrapolates from the growth of cracks.", "known_errors": "In 14 such reactions of small molecules, all four functionals put the top too low against CCSD(T), by 0.16 to 0.23 eV on average (12 to 18%). So their agreement doesn't bound the error, and a rate may be 10³ to 10⁴ times too high at 25 °C, though tunnelling would raise the true one. Their energies of reaction were 0.03 to 0.05 eV off (4 to 8%). At 26 bonds in films, none of them a sulphide or selenide, our second DFT code agreed in r²SCAN+rVV10 to about 0.01 eV (1 to 2%). So did a 2×2×2 mesh, but for In₂O₃ and silicon's Si–Si, where it was 0.05 to 0.08 eV higher (3 to 13%). The search can miss the molecule's lowest pose near a bond, which leaves a barrier too low. The rest is by the learned potential. In a cell twice as wide, tops moved by 0.05 eV on average (3%) and products by 0.08 eV (13%), mostly down. The choice of random bonds leaves a typical value unsure by about 0.2 eV (11% of a top, and 27% of an energy of reaction), and a lowest value depends on these cells' few most strained bonds. In eight cases of silicon's compounds with no metal, a search with twice the effort moved no lowest or median top or energy of reaction by over 0.07 eV (7% of their mean size).", "definitions": "The molecule H–Y splits across one of the film's bonds M–X, to give M–Y and X–H. Here M is Si, X is O, and Y is the molecule's F. Energies over the free gas include the strain of making room in a cell of fixed volume, which a surface would spare, and which can outweigh the bonds' own energies in a dense film or for a large molecule. The molecule reacts alone, inside the film. A second molecule, a surface, a charge or a radical can lower the barrier greatly. Other reactions, as where H goes to an atom that isn't bonded to M, weren't searched, and may be easier or end lower. These products too may lie lower once they have moved further apart. The top is the path's highest saddle, and the barrier counts from the lowest minimum found before it, which is usually the intact molecule near the bond or bound to M. Its way through the film to that minimum isn't included, and may be the slower step. The potential also proposed other forms of the molecule and of the products near the path's two ends, and the ways between those and the path weren't followed. The energy of reaction is that of the products' lowest form found. Where the film relaxed lower once the gas was taken away, energies count from that. Rates are for one bond, by harmonic transition-state theory, with no tunnelling or back reaction. Only the molecule, M, X and X's own H vibrate, none more softly than 60 cm⁻¹. A prefactor goes with the barrier as given, and so holds the zero-point term. The rate at 1 bar is the rate once there times the chance that a molecule is there, in equilibrium with an ideal gas, and free energies have each gas at 1 bar. The film needn't last at these temperatures.", "search": "The cells have 432 such bonds. The potential searched 24 at random, and 24 more whose tops or products were their cell's lowest in a quicker look at the rest. At the random ones it found a saddle at 24. Those counts aren't DFT's.", "summary_eV": {"the lowest top over the free gas": {"r²SCAN+rVV10": 0.44, "r²SCAN": 0.57, "rev-vdW-DF2": 0.49, "PBE0-D3(BJ)": 0.57}, "the barrier at the bond with the lowest top": {"r²SCAN+rVV10": 0.9, "r²SCAN": 0.89, "rev-vdW-DF2": 0.84, "PBE0-D3(BJ)": 0.89}, "the lowest energy of reaction": {"r²SCAN+rVV10": -1.2, "r²SCAN": -1.06, "rev-vdW-DF2": -0.98, "PBE0-D3(BJ)": -1.07}, "a typical top over the free gas": {"r²SCAN+rVV10": 0.87, "r²SCAN": 1.03, "rev-vdW-DF2": 0.91, "PBE0-D3(BJ)": 1.05, "note": "It's over 3 bonds."}, "a typical barrier": {"r²SCAN+rVV10": 1.31, "r²SCAN": 1.32, "rev-vdW-DF2": 1.25, "PBE0-D3(BJ)": 1.36, "note": "It's over 3 bonds."}, "a typical energy of reaction": {"r²SCAN+rVV10": 0.2, "r²SCAN": 0.37, "rev-vdW-DF2": 0.28, "PBE0-D3(BJ)": 0.4, "note": "It's over 3 bonds."}}, "methods_agree_on": {"the sign of the lowest energy of reaction": true, "the sign of a typical energy of reaction": true, "the order of the bonds' tops": true, "the order of their energies of reaction": true}, "bonds": [{"cell": 1, "atoms_M_and_X": [75, 32], "chosen_for": "a low top", "outcome": "The path has 2 saddles. The barrier counts from another minimum of the molecule's, which lies 0.06 eV under the path's start. The products' lowest form is 0.18 eV under the path's own end.", "over_the_free_gas_and_the_bare_film_eV": {"before the top": {"r²SCAN+rVV10": -0.43, "r²SCAN": -0.3, "rev-vdW-DF2": -0.35, "PBE0-D3(BJ)": -0.35}, "top": {"r²SCAN+rVV10": 0.45, "r²SCAN": 0.59, "rev-vdW-DF2": 0.46, "PBE0-D3(BJ)": 0.59}, "products": {"r²SCAN+rVV10": -0.33, "r²SCAN": -0.16, "rev-vdW-DF2": -0.28, "PBE0-D3(BJ)": -0.14}}, "barrier_eV": {"r²SCAN+rVV10": 0.88, "r²SCAN": 0.89, "rev-vdW-DF2": 0.81, "PBE0-D3(BJ)": 0.94}, "r²SCAN+rVV10": {"zero-point_energies_to_add_eV": {"before the top": 0.07, "top": -0.01, "products": 0.11}, "top's_imaginary_wavenumber_with_the_rest_of_the_film_held_per_cm": 603, "each_step's_start,_saddle_and_end_over_the_path's_start,_at_the_search's_settings,_eV": [[0.0, 0.75, 0.34], [0.34, 0.35, 0.27]], "bare_film": {"M's_neighbours_Å": "O 1.62, O 1.62, O 1.63, O 1.64", "X's_neighbours_Å": "Si 1.62, Si 1.63", "angles_at_X_from_M_degrees": [128], "distances_Å": {"M–X": 1.62}, "Bader_charges": {"M": 3.26, "X": -1.62}, "gap_at_Γ_eV": {"r²SCAN+rVV10": 6.27, "PBE0-D3(BJ)": 8.3}}, "before the top": {"distances_Å": {"M–X": 1.62, "M–Y": 2.96, "Y–H": 0.95, "X–H": 3.68}, "Bader_charges": {"M": 3.26, "X": -1.62, "Y": -0.79, "H": 0.76}, "Y's_neighbours_Å": "H 0.95", "gap_at_Γ_eV": {"r²SCAN+rVV10": 6.26, "PBE0-D3(BJ)": 8.3}}, "top": {"distances_Å": {"M–X": 1.75, "M–Y": 1.9, "Y–H": 1.22, "X–H": 1.16}, "Bader_charges": {"M": 3.27, "X": -1.56, "Y": -0.79, "H": 0.69}, "gap_at_Γ_eV": {"r²SCAN+rVV10": 6.17, "PBE0-D3(BJ)": 8.21}}, "products": {"distances_Å": {"M–X": 3.72, "M–Y": 1.59, "Y–H": 1.69, "X–H": 0.96}, "Bader_charges": {"M": 3.27, "X": -1.5, "Y": -0.84, "H": 0.69}, "Y's_neighbours_Å": "Si 1.59", "gap_at_Γ_eV": {"r²SCAN+rVV10": 6.17, "PBE0-D3(BJ)": 8.21}}, "atoms_about_M_at_the_top_Å": "Si(M) 0.00 0.00 0.00; O 1.32 -0.56 0.77; O 0.33 1.17 -1.09; O -0.77 0.80 1.27; O(X) -1.49 -0.87 -0.31; F(Y) 0.34 -1.33 -1.32; H(H) -0.85 -1.47 -1.07; Si 1.15 2.57 -0.98; Si -3.12 -0.50 -0.32; O -3.26 1.02 -0.79; O -3.84 -0.62 1.10; O -1.64 -3.76 0.49; O -3.68 -1.62 -1.34; O -1.65 -3.97 -2.13", "rates": {"25 °C": {"log10_prefactor_per_s": 13.1, "log10_rate_once_there_per_s": -1.8, "log10_rate_at_1_bar_per_s": -2.1, "its_range_over_the_methods": [-4.3, -2.0], "free_energy_of_reaction_eV": 0.18}, "400 °C": {"log10_prefactor_per_s": 12.3, "log10_rate_once_there_per_s": 5.7, "log10_rate_at_1_bar_per_s": 2.1, "its_range_over_the_methods": [1.1, 2.1], "free_energy_of_reaction_eV": 0.74}, "900 °C": {"log10_prefactor_per_s": 12.0, "log10_rate_once_there_per_s": 8.2, "log10_rate_at_1_bar_per_s": 3.6, "its_range_over_the_methods": [3.0, 3.6], "free_energy_of_reaction_eV": 1.45}}}}, {"cell": 2, "atoms_M_and_X": [86, 33], "chosen_for": "being typical", "outcome": "The path has 2 saddles.", "over_the_free_gas_and_the_bare_film_eV": {"before the top": {"r²SCAN+rVV10": -0.48, "r²SCAN": -0.32, "rev-vdW-DF2": -0.38, "PBE0-D3(BJ)": -0.34}, "top": {"r²SCAN+rVV10": 0.94, "r²SCAN": 1.1, "rev-vdW-DF2": 0.99, "PBE0-D3(BJ)": 1.1}, "products": {"r²SCAN+rVV10": 0.2, "r²SCAN": 0.36, "rev-vdW-DF2": 0.21, "PBE0-D3(BJ)": 0.41}}, "barrier_eV": {"r²SCAN+rVV10": 1.42, "r²SCAN": 1.42, "rev-vdW-DF2": 1.37, "PBE0-D3(BJ)": 1.44}, "r²SCAN+rVV10": {"zero-point_energies_to_add_eV": {"before the top": 0.07, "top": 0.01, "products": 0.11}, "top's_imaginary_wavenumber_with_the_rest_of_the_film_held_per_cm": 390, "each_step's_start,_saddle_and_end_over_the_path's_start,_at_the_search's_settings,_eV": [[0.0, 1.36, 1.21], [1.2, 1.21, 0.65]], "bare_film": {"M's_neighbours_Å": "O 1.62, O 1.63, O 1.63, O 1.64", "X's_neighbours_Å": "Si 1.62, Si 1.63", "angles_at_X_from_M_degrees": [126], "distances_Å": {"M–X": 1.63}, "Bader_charges": {"M": 3.26, "X": -1.63}, "gap_at_Γ_eV": {"r²SCAN+rVV10": 6.22, "PBE0-D3(BJ)": 8.25}}, "before the top": {"distances_Å": {"M–X": 1.63, "M–Y": 3.75, "Y–H": 0.95, "X–H": 3.21}, "Bader_charges": {"M": 3.26, "X": -1.63, "Y": -0.78, "H": 0.74}, "Y's_neighbours_Å": "H 0.95", "gap_at_Γ_eV": {"r²SCAN+rVV10": 6.19, "PBE0-D3(BJ)": 8.22}}, "top": {"distances_Å": {"M–X": 1.79, "M–Y": 1.9, "Y–H": 1.29, "X–H": 1.1}, "Bader_charges": {"M": 3.27, "X": -1.56, "Y": -0.8, "H": 0.69}, "gap_at_Γ_eV": {"r²SCAN+rVV10": 6.05, "PBE0-D3(BJ)": 8.09}}, "products": {"distances_Å": {"M–X": 3.35, "M–Y": 1.61, "Y–H": 1.78, "X–H": 0.96}, "Bader_charges": {"M": 3.27, "X": -1.47, "Y": -0.86, "H": 0.68}, "Y's_neighbours_Å": "Si 1.61", "gap_at_Γ_eV": {"r²SCAN+rVV10": 6.11, "PBE0-D3(BJ)": 8.14}}, "atoms_about_M_at_the_top_Å": "Si(M) 0.00 0.00 0.00; O -0.62 0.69 -1.33; O -0.83 -0.40 1.35; O 0.95 1.30 0.54; O(X) 1.35 -1.17 0.02; F(Y) -0.57 -1.61 -0.83; H(H) 0.64 -1.85 -0.47; Si 2.41 -1.49 1.26; O 2.03 -0.60 2.52; O -0.77 -3.09 1.61; O 3.80 -1.03 0.67; O 2.42 -3.07 1.54; O -1.38 -4.28 -0.75", "rates": {"25 °C": {"log10_prefactor_per_s": 12.9, "log10_rate_once_there_per_s": -11.2, "log10_rate_at_1_bar_per_s": -11.2, "its_range_over_the_methods": [-13.2, -11.2], "free_energy_of_reaction_eV": 0.72}, "400 °C": {"log10_prefactor_per_s": 12.2, "log10_rate_once_there_per_s": 1.6, "log10_rate_at_1_bar_per_s": -1.8, "its_range_over_the_methods": [-3.0, -1.8], "free_energy_of_reaction_eV": 1.29}, "900 °C": {"log10_prefactor_per_s": 12.0, "log10_rate_once_there_per_s": 5.9, "log10_rate_at_1_bar_per_s": 1.3, "its_range_over_the_methods": [0.6, 1.3], "free_energy_of_reaction_eV": 2.01}}}}, {"cell": 2, "atoms_M_and_X": [105, 38], "chosen_for": "being typical", "outcome": "The path has one saddle.", "over_the_free_gas_and_the_bare_film_eV": {"before the top": {"r²SCAN+rVV10": -0.4, "r²SCAN": -0.23, "rev-vdW-DF2": -0.27, "PBE0-D3(BJ)": -0.24}, "top": {"r²SCAN+rVV10": 0.86, "r²SCAN": 1.03, "rev-vdW-DF2": 0.9, "PBE0-D3(BJ)": 1.05}, "products": {"r²SCAN+rVV10": 0.22, "r²SCAN": 0.4, "rev-vdW-DF2": 0.32, "PBE0-D3(BJ)": 0.4}}, "barrier_eV": {"r²SCAN+rVV10": 1.26, "r²SCAN": 1.26, "rev-vdW-DF2": 1.16, "PBE0-D3(BJ)": 1.29}, "r²SCAN+rVV10": {"zero-point_energies_to_add_eV": {"before the top": 0.07, "top": -0.01, "products": 0.1}, "top's_imaginary_wavenumber_with_the_rest_of_the_film_held_per_cm": 463, "bare_film": {"M's_neighbours_Å": "O 1.61, O 1.62, O 1.62, O 1.64", "X's_neighbours_Å": "Si 1.62, Si 1.63", "angles_at_X_from_M_degrees": [128], "distances_Å": {"M–X": 1.62}, "Bader_charges": {"M": 3.27, "X": -1.63}, "gap_at_Γ_eV": {"r²SCAN+rVV10": 6.22, "PBE0-D3(BJ)": 8.25}}, "before the top": {"distances_Å": {"M–X": 1.64, "M–Y": 3.39, "Y–H": 0.94, "X–H": 1.83}, "Bader_charges": {"M": 3.26, "X": -1.62, "Y": -0.78, "H": 0.75}, "Y's_neighbours_Å": "H 0.94", "gap_at_Γ_eV": {"r²SCAN+rVV10": 6.22, "PBE0-D3(BJ)": 8.26}}, "top": {"distances_Å": {"M–X": 1.76, "M–Y": 1.92, "Y–H": 1.26, "X–H": 1.11}, "Bader_charges": {"M": 3.27, "X": -1.57, "Y": -0.8, "H": 0.69}, "gap_at_Γ_eV": {"r²SCAN+rVV10": 6.2, "PBE0-D3(BJ)": 8.23}}, "products": {"distances_Å": {"M–X": 2.53, "M–Y": 1.59, "Y–H": 2.66, "X–H": 0.97}, "Bader_charges": {"M": 3.27, "X": -1.47, "Y": -0.85, "H": 0.66}, "Y's_neighbours_Å": "Si 1.59", "gap_at_Γ_eV": {"r²SCAN+rVV10": 6.19, "PBE0-D3(BJ)": 8.23}}, "atoms_about_M_at_the_top_Å": "Si(M) 0.00 0.00 0.00; O -0.44 -1.12 -1.09; O -0.59 1.50 -0.21; O 1.61 0.37 -0.33; O(X) 0.39 -0.93 1.45; F(Y) -1.61 -0.30 1.00; H(H) -0.71 -0.89 1.66; Si 1.75 -1.58 2.16; O 2.53 -2.35 0.99; O 2.39 -0.31 2.92; O -3.73 -2.04 0.17; O 1.35 -2.63 3.34; O -0.84 -3.81 2.26; O -2.95 -2.26 2.62", "rates": {"25 °C": {"log10_prefactor_per_s": 13.2, "log10_rate_once_there_per_s": -8.0, "log10_rate_at_1_bar_per_s": -8.8, "its_range_over_the_methods": [-12.0, -8.8], "free_energy_of_reaction_eV": 0.73}, "400 °C": {"log10_prefactor_per_s": 12.4, "log10_rate_once_there_per_s": 3.0, "log10_rate_at_1_bar_per_s": -0.9, "its_range_over_the_methods": [-2.3, -0.9], "free_energy_of_reaction_eV": 1.29}, "900 °C": {"log10_prefactor_per_s": 12.2, "log10_rate_once_there_per_s": 6.8, "log10_rate_at_1_bar_per_s": 1.9, "its_range_over_the_methods": [1.1, 1.9], "free_energy_of_reaction_eV": 2.0}}}}, {"cell": 2, "atoms_M_and_X": [106, 51], "chosen_for": "low products", "outcome": "The path has one saddle. The barrier counts from another minimum of the molecule's, which lies 0.15 eV under the path's start.", "over_the_free_gas_and_the_bare_film_eV": {"before the top": {"r²SCAN+rVV10": -0.29, "r²SCAN": -0.12, "rev-vdW-DF2": -0.19, "PBE0-D3(BJ)": -0.13}, "top": {"r²SCAN+rVV10": 0.58, "r²SCAN": 0.74, "rev-vdW-DF2": 0.71, "PBE0-D3(BJ)": 0.74}, "products": {"r²SCAN+rVV10": -1.2, "r²SCAN": -1.06, "rev-vdW-DF2": -0.98, "PBE0-D3(BJ)": -1.07}}, "barrier_eV": {"r²SCAN+rVV10": 0.87, "r²SCAN": 0.85, "rev-vdW-DF2": 0.91, "PBE0-D3(BJ)": 0.87}, "r²SCAN+rVV10": {"zero-point_energies_to_add_eV": {"before the top": 0.08, "top": 0.0, "products": 0.11}, "top's_imaginary_wavenumber_with_the_rest_of_the_film_held_per_cm": 356, "bare_film": {"M's_neighbours_Å": "O 1.61, O 1.62, O 1.63, O 1.65", "X's_neighbours_Å": "Si 1.64, Si 1.65", "angles_at_X_from_M_degrees": [157], "distances_Å": {"M–X": 1.65}, "Bader_charges": {"M": 3.27, "X": -1.64}, "gap_at_Γ_eV": {"r²SCAN+rVV10": 6.22, "PBE0-D3(BJ)": 8.25}}, "before the top": {"distances_Å": {"M–X": 1.64, "M–Y": 3.23, "Y–H": 0.95, "X–H": 3.52}, "Bader_charges": {"M": 3.27, "X": -1.63, "Y": -0.81, "H": 0.76}, "Y's_neighbours_Å": "H 0.95", "gap_at_Γ_eV": {"r²SCAN+rVV10": 6.2, "PBE0-D3(BJ)": 8.23}}, "top": {"distances_Å": {"M–X": 1.84, "M–Y": 1.99, "Y–H": 1.09, "X–H": 1.28}, "Bader_charges": {"M": 3.27, "X": -1.57, "Y": -0.8, "H": 0.7}, "gap_at_Γ_eV": {"r²SCAN+rVV10": 6.23, "PBE0-D3(BJ)": 8.27}}, "products": {"distances_Å": {"M–X": 3.02, "M–Y": 1.59, "Y–H": 2.16, "X–H": 0.97}, "Bader_charges": {"M": 3.28, "X": -1.48, "Y": -0.85, "H": 0.67}, "Y's_neighbours_Å": "Si 1.59", "gap_at_Γ_eV": {"r²SCAN+rVV10": 6.24, "PBE0-D3(BJ)": 8.29}}, "atoms_about_M_at_the_top_Å": "Si(M) 0.00 0.00 0.00; O -1.55 -0.28 -0.38; O 0.52 1.22 -0.95; O -0.27 0.49 1.54; O(X) 0.62 -1.57 -0.72; F(Y) 1.79 -0.46 0.72; H(H) 1.61 -1.29 0.04; Si 0.59 -2.99 -1.60; O 3.81 1.12 0.08; Si 3.83 0.14 -1.20; O 0.01 -2.74 -3.08; O 3.81 -1.44 -0.79; O -0.40 -4.10 -0.97; O 2.05 -3.64 -1.56", "rates": {"25 °C": {"log10_prefactor_per_s": 13.4, "log10_rate_once_there_per_s": -1.3, "log10_rate_at_1_bar_per_s": -4.1, "its_range_over_the_methods": [-6.8, -4.1], "free_energy_of_reaction_eV": -0.68}, "400 °C": {"log10_prefactor_per_s": 12.6, "log10_rate_once_there_per_s": 6.1, "log10_rate_at_1_bar_per_s": 1.1, "its_range_over_the_methods": [-0.1, 1.1], "free_energy_of_reaction_eV": -0.12}, "900 °C": {"log10_prefactor_per_s": 12.4, "log10_rate_once_there_per_s": 8.6, "log10_rate_at_1_bar_per_s": 3.0, "its_range_over_the_methods": [2.3, 3.0], "free_energy_of_reaction_eV": 0.6}}}}, {"cell": 3, "atoms_M_and_X": [83, 44], "chosen_for": "being typical", "outcome": "The path has one saddle. The barrier counts from another minimum of the molecule's, which lies 0.05 eV under the path's start.", "over_the_free_gas_and_the_bare_film_eV": {"before the top": {"r²SCAN+rVV10": -0.45, "r²SCAN": -0.32, "rev-vdW-DF2": -0.35, "PBE0-D3(BJ)": -0.36}, "top": {"r²SCAN+rVV10": 0.8, "r²SCAN": 0.96, "rev-vdW-DF2": 0.86, "PBE0-D3(BJ)": 0.99}, "products": {"r²SCAN+rVV10": 0.19, "r²SCAN": 0.36, "rev-vdW-DF2": 0.32, "PBE0-D3(BJ)": 0.39}}, "barrier_eV": {"r²SCAN+rVV10": 1.25, "r²SCAN": 1.28, "rev-vdW-DF2": 1.21, "PBE0-D3(BJ)": 1.35}, "r²SCAN+rVV10": {"zero-point_energies_to_add_eV": {"before the top": 0.07, "top": 0.02, "products": 0.11}, "top's_imaginary_wavenumber_with_the_rest_of_the_film_held_per_cm": 355, "bare_film": {"M's_neighbours_Å": "O 1.61, O 1.61, O 1.62, O 1.63", "X's_neighbours_Å": "Si 1.63, Si 1.63", "angles_at_X_from_M_degrees": [128], "distances_Å": {"M–X": 1.63}, "Bader_charges": {"M": 3.26, "X": -1.64}, "gap_at_Γ_eV": {"r²SCAN+rVV10": 6.23, "PBE0-D3(BJ)": 8.24}}, "before the top": {"distances_Å": {"M–X": 1.63, "M–Y": 3.61, "Y–H": 0.94, "X–H": 3.84}, "Bader_charges": {"M": 3.26, "X": -1.63, "Y": -0.79, "H": 0.76}, "Y's_neighbours_Å": "H 0.94", "gap_at_Γ_eV": {"r²SCAN+rVV10": 6.24, "PBE0-D3(BJ)": 8.25}}, "top": {"distances_Å": {"M–X": 1.79, "M–Y": 1.97, "Y–H": 1.29, "X–H": 1.1}, "Bader_charges": {"M": 3.26, "X": -1.56, "Y": -0.81, "H": 0.68}, "gap_at_Γ_eV": {"r²SCAN+rVV10": 6.2, "PBE0-D3(BJ)": 8.21}}, "products": {"distances_Å": {"M–X": 2.47, "M–Y": 1.61, "Y–H": 2.45, "X–H": 0.97}, "Bader_charges": {"M": 3.27, "X": -1.46, "Y": -0.86, "H": 0.65}, "Y's_neighbours_Å": "Si 1.61", "gap_at_Γ_eV": {"r²SCAN+rVV10": 6.16, "PBE0-D3(BJ)": 8.18}}, "atoms_about_M_at_the_top_Å": "Si(M) 0.00 0.00 0.00; O -0.84 1.30 0.49; O 0.80 -0.90 1.09; O -1.29 -0.93 -0.45; O(X) 0.89 -0.29 -1.53; F(Y) 1.54 1.22 -0.12; H(H) 1.58 0.49 -1.18; Si 2.38 -1.25 1.13; Si -1.73 -1.69 -1.80; Si 0.35 -0.12 -3.11; O -1.10 -0.83 -3.06; O 2.90 -1.74 -0.33; O 0.36 1.49 -3.20; O 0.64 2.90 2.06; O 3.22 0.00 1.66; O 2.08 -2.75 -2.67; O 1.40 -0.79 -4.14", "rates": {"25 °C": {"log10_prefactor_per_s": 12.6, "log10_rate_once_there_per_s": -8.5, "log10_rate_at_1_bar_per_s": -8.7, "its_range_over_the_methods": [-11.5, -8.7], "free_energy_of_reaction_eV": 0.71}, "400 °C": {"log10_prefactor_per_s": 11.9, "log10_rate_once_there_per_s": 2.6, "log10_rate_at_1_bar_per_s": -0.8, "its_range_over_the_methods": [-2.2, -0.8], "free_energy_of_reaction_eV": 1.28}, "900 °C": {"log10_prefactor_per_s": 11.7, "log10_rate_once_there_per_s": 6.3, "log10_rate_at_1_bar_per_s": 1.8, "its_range_over_the_methods": [1.0, 1.8], "free_energy_of_reaction_eV": 2.0}}}}, {"cell": 3, "atoms_M_and_X": [102, 71], "chosen_for": "a low top", "outcome": "The path has one saddle.", "over_the_free_gas_and_the_bare_film_eV": {"before the top": {"r²SCAN+rVV10": -0.46, "r²SCAN": -0.31, "rev-vdW-DF2": -0.35, "PBE0-D3(BJ)": -0.32}, "top": {"r²SCAN+rVV10": 0.44, "r²SCAN": 0.57, "rev-vdW-DF2": 0.49, "PBE0-D3(BJ)": 0.57}, "products": {"r²SCAN+rVV10": -0.85, "r²SCAN": -0.73, "rev-vdW-DF2": -0.67, "PBE0-D3(BJ)": -0.79}}, "barrier_eV": {"r²SCAN+rVV10": 0.9, "r²SCAN": 0.89, "rev-vdW-DF2": 0.84, "PBE0-D3(BJ)": 0.89}, "r²SCAN+rVV10": {"zero-point_energies_to_add_eV": {"before the top": 0.07, "top": -0.01, "products": 0.1}, "top's_imaginary_wavenumber_with_the_rest_of_the_film_held_per_cm": 514, "bare_film": {"M's_neighbours_Å": "O 1.62, O 1.63, O 1.63, O 1.64", "X's_neighbours_Å": "Si 1.63, Si 1.64", "angles_at_X_from_M_degrees": [125], "distances_Å": {"M–X": 1.63}, "Bader_charges": {"M": 3.25, "X": -1.62}, "gap_at_Γ_eV": {"r²SCAN+rVV10": 6.23, "PBE0-D3(BJ)": 8.24}}, "before the top": {"distances_Å": {"M–X": 1.63, "M–Y": 2.98, "Y–H": 0.95, "X–H": 3.17}, "Bader_charges": {"M": 3.25, "X": -1.62, "Y": -0.79, "H": 0.76}, "Y's_neighbours_Å": "H 0.95", "gap_at_Γ_eV": {"r²SCAN+rVV10": 6.24, "PBE0-D3(BJ)": 8.24}}, "top": {"distances_Å": {"M–X": 1.78, "M–Y": 1.94, "Y–H": 1.18, "X–H": 1.19}, "Bader_charges": {"M": 3.26, "X": -1.55, "Y": -0.79, "H": 0.69}, "gap_at_Γ_eV": {"r²SCAN+rVV10": 6.18, "PBE0-D3(BJ)": 8.19}}, "products": {"distances_Å": {"M–X": 3.57, "M–Y": 1.59, "Y–H": 1.81, "X–H": 0.96}, "Bader_charges": {"M": 3.26, "X": -1.47, "Y": -0.84, "H": 0.68}, "Y's_neighbours_Å": "Si 1.59", "gap_at_Γ_eV": {"r²SCAN+rVV10": 6.24, "PBE0-D3(BJ)": 8.26}}, "atoms_about_M_at_the_top_Å": "Si(M) 0.00 0.00 0.00; O -1.11 1.03 0.61; O 0.16 -1.29 1.01; O -0.72 -0.79 -1.27; O(X) 1.03 0.92 -1.13; F(Y) 1.47 0.81 0.98; H(H) 1.62 1.18 -0.13; Si -0.48 -1.39 2.50; Si -2.35 0.67 1.61; Si 0.58 2.06 -2.25; O -0.60 1.48 -3.14; O 0.25 3.36 -1.36; O 1.78 2.47 -3.22", "rates": {"25 °C": {"log10_prefactor_per_s": 13.3, "log10_rate_once_there_per_s": -2.0, "log10_rate_at_1_bar_per_s": -2.1, "its_range_over_the_methods": [-3.9, -2.1], "free_energy_of_reaction_eV": -0.35}, "400 °C": {"log10_prefactor_per_s": 12.5, "log10_rate_once_there_per_s": 5.7, "log10_rate_at_1_bar_per_s": 2.3, "its_range_over_the_methods": [1.3, 2.3], "free_energy_of_reaction_eV": 0.19}, "900 °C": {"log10_prefactor_per_s": 12.2, "log10_rate_once_there_per_s": 8.3, "log10_rate_at_1_bar_per_s": 3.7, "its_range_over_the_methods": [3.1, 3.7], "free_energy_of_reaction_eV": 0.88}}}}], "run_times": ["r²SCAN+rVV10 relaxation of the film alone, in VASP, 3 runs (108 atoms): 171 to 280 s each on 16 vCPUs (AMD EPYC, Intel Xeon).", "a search for the reaction's paths with the learned potential PET-MAD and D3(BJ), 3 runs (110 atoms): 1,013 to 1,696 s each on 32 vCPUs (AMD EPYC).", "r²SCAN+rVV10 search for the saddle and its two sides, in VASP, with the learned potential PET-MAD choosing the steps, 6 runs (110 atoms): 1,683 to 3,428 s each on 16 vCPUs (AMD EPYC, Intel Xeon).", "r²SCAN+rVV10 relaxation of the products, in VASP, with the learned potential PET-MAD choosing the steps, 6 runs (110 atoms): 146 to 2,547 s each on 16 vCPUs (AMD EPYC, Intel Xeon).", "single points in r²SCAN+rVV10, then rev-vdW-DF2, then r²SCAN, then PBE0-D3(BJ), in VASP, 22 runs (2 to 110 atoms): 238 to 1,772 s each on 16 vCPUs (AMD EPYC, Intel Xeon).", "r²SCAN+rVV10 vibrations of the reacting atoms, by finite differences, in VASP, 24 runs (108 to 110 atoms): 441 to 1,946 s each on 16 vCPUs (AMD EPYC, Intel Xeon).", "r²SCAN+rVV10 single points with no spin, opposed spins and as a triplet, in VASP, 12 runs (110 atoms): 572 to 2,635 s each on 16 vCPUs (AMD EPYC, Intel Xeon).", "r²SCAN+rVV10 relaxation of the film once the gas is taken out, in VASP, with the learned potential PET-MAD choosing the steps, 6 runs (108 atoms): 179 to 456 s each on 16 vCPUs (AMD EPYC, Intel Xeon).", "r²SCAN+rVV10 relaxation and vibrations of the free gas, in VASP (2 atoms): 341 s on 16 vCPUs (Intel Xeon)."]}